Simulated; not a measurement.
{"film": "amorphous In–Ga–Zn oxide (In:Ga:Zn = 1:4:1)", "defect": "an oxygen vacancy", "series": "Oxygen vacancies in amorphous In–Ga–Zn oxide (In:Ga:Zn = 1:4:1), from site to site", "method": "Plane-wave PAW DFT in our DFT code, at the one k-point (¼, ¼, ¼) and at the film's own fixed lattice. r²SCAN found the structures, with the middle of a smooth cutoff at 330 eV in the searches and then at 540 eV. HSE06, DD-PBE0 and HISS are single points at those structures, at 510 eV. DD-PBE0 has 1/ε∞ = 0.294 of exact exchange, by the film's calculated ε∞, and HISS is a double range-separated hybrid. An even number of electrons was relaxed without spin, and then tested for a lower magnetic state in r²SCAN, but in the hybrids only at saddles with a narrow gap. \"HSE06, relaxed\" is no single point, but has each structure converged again in HSE06. At each charge DFT relaxed starting structures about the site, and for a full shell that stayed there a learned potential proposed more. The lowest form at the site was taken, which needn't be the lowest in the cell. Where hops were searched, it then settled, step by step, into any lower minimum that it reaches with its electrons kept, either over less than 0.2 eV or, if that minimum is no hop away, by a way no higher than its lowest hop. Values are for the settled form unless they say otherwise. A vacancy lies at that O site of the perfect film which is left over when all O are matched to those by the least movement, so it can move while trapped electrons stay on some of the same metals. An ionised one often settles at another site, and its main level then includes that move. Annealing, which wasn't done, would let an ionised one find lower sites and the glass close up further about it, and so raise its levels. A formation energy has the Fermi level at the conduction edge, counts O from ½O₂ and H from ½H₂ at rest, and has Kumagai and Oba's correction for a charge's images. A level (q/q′) is the Fermi level at which those charges tie. Levels are counted from the same method's conduction edge in the perfect cell, with its atoms at rest, so a negative one is in the gap and a positive one in the band. That edge is at Γ, from a 2×2×2 mesh. Electrons that spread over more than a quarter of the atoms are the band's, and give no value. Atoms' shares and charges, lengths and harmonic wavenumbers are r²SCAN's. A free energy adds the ideal gas and three modes for each atom that comes or goes, and no other change in the film's vibrations or edges. To see whether the glass itself had relaxed, each full shell's form was undone, with any missing O put back in the best of up to 25 holes. A form one hop away wasn't, and may include such a gain. It's the end of one of the lowest few hops, and others may end lower. In, Ga and Zn count as bonded to O within 2.65, 2.35 and 2.5 Å, and to H within 2.45, 2.2 and 2.25. A bond to O is broken or made if it passes that by 0.15 Å on both sides. Coordinates are in Å from the O, the vacant site, the H or the middle of two H.", "film's_making": "The film is modelled by 8 cubic, periodic and stoichiometric cells of 174 atoms, with no surface and no hydrogen of their own. A learned potential cooled each from a melt, at 10 K/ps from 1,900 to 700 K, at no pressure. r²SCAN relaxed the cells to zero pressure, though a cube keeps a shear stress of about 1 GPa, and aged them: it put a vacancy (neutral, and +2) or a proton at each O, or a hydride beside each metal atom, relaxed, undid that and relaxed again, and kept any form that was over 0.04 eV lower with no O–O or metal–metal bond. A wider search can still find lower ones. A sputtered or ALD film isn't made so, and its structure may differ.", "known_errors": "At 34 sites r²SCAN's search was repeated with twice the effort and another seed. Of their 60 forms, 49 kept their energy within 0.05 eV. Seven came out lower, by up to 0.4 eV (about 30% of r²SCAN's gap), and four higher, by up to 0.75. Forms in five compositions were relaxed again in cells eight times as large, in r²SCAN at the lower cutoff and with no new search. Some bare vacancies then gave their electrons to the band, and fell by 0.4 to 1.5 eV (30% of r²SCAN's gap or more), so the small cell can hold forms that a film wouldn't. They were all three neutral ones whose filled level lay within 0.3 eV of the conduction edge, three of 13 from there to 0.7, and seven of nine at +1 within 0.6, but none of 13 deeper forms. With electrons kept at the defect, 39 levels moved by 0.05 eV (root mean square; 4% of that gap), and 81 formation energies by 0.06, but 20 others, in which more than five atoms move over 0.5 Å, by 0.18 (15%). At the same structures, 16 r²SCAN levels differed in VASP by 0.04 eV, and 40 formation energies by 0.07 (root mean squares; 3 and 5% of the gap). From each method's conduction edge, 29 levels lay on average 0.57 eV higher in r²SCAN than in the RPA with G₀W₀'s edge, and 0.40 higher in HSE06 (19 and 14% of G₀W₀'s gap). DD-PBE0's and HISS's differed from the RPA's by 2 and 5% of it (root mean squares), though their gaps are 17% wider. Where the ionised vacancy barely stays at its site, how far it settles depends on the search. ", "lab_check": "We found no measured thermodynamic level or formation energy of this defect in an amorphous film, so those and their trends with composition are unchecked. In crystalline ZnO, each method makes the vacancy deep, with no stable +1 charge, as is observed. Its filled level's depth there was 32% (1.0 eV) less than its absorption peak's energy in HSE06, which misses our bar of 0.8 eV, and 9 to 11% less in DD-PBE0 and HISS. With no bar set, 53 neutral vacancies' filled levels in amorphous InGaZnO₄ were compared with the mean optical depths of states in two sorts of transistor, which were put down to vacancies only by comparison with DFT. On average HSE06's were 17 and 31% too shallow, DD-PBE0's 36 and 13% too deep, and HISS's within 15%. HSE06's gap of amorphous InGaZnO₄ is 21% under measured ones, and DD-PBE0's and HISS's are 8 to 9% over.", "cell": {"atoms": "In12 Ga48 Zn12 O102", "side_Å": 12.87, "film's_density_g/cm³": 5.53}, "site": "cell 4, site 112 (Ga2Zn), an O that was chosen at random, apart from its cell's others", "that_O_in_the_perfect_film": {"its_metals_(and_how_many_O_each_has)": "Ga at 1.81 Å (4 O), Ga at 1.87 Å (4 O), Zn at 1.94 Å (4 O)", "Bader_charge_e": -1.32, "electron's_potential_energy_over_the_mean_at_O_eV": -0.27, "atoms_within_3.5_Å_xyz": "O 0.00 0.00 0.00; Ga 0.70 1.52 0.69; Ga 0.31 -1.54 1.00; Zn -1.30 0.00 -1.44; O 1.99 -1.21 1.62; O 0.23 1.43 2.49; O 2.53 1.30 0.57; O -0.90 -1.36 2.43; O -0.89 1.82 -2.21; O -2.80 -1.00 -0.62; O -0.17 -3.05 0.15; O -0.84 -1.97 -2.20; O 0.01 3.19 0.36; Ga -1.22 0.38 2.99; Ga 3.28 -0.45 0.55"}, "cell's_gap_eV": {"r²SCAN": 1.89, "HSE06": 3.02, "DD-PBE0": 4.16, "HISS": 3.99, "HSE06, relaxed": 3.07}, "calculated_static_permittivity_in_the_correction": 11.9, "charges": [{"charge": "+2", "starting_structures": "28, of which 2 went to another place or bonding", "film's_change": {"furthest_move": "O by 1.18 Å", "move_over_0.5_Å": "9 O, 5 Ga and 3 Zn", "bonds_broken": "2 In–O, 7 Ga–O and 4 Zn–O", "bonds_made": "5 Ga–O and 5 Zn–O"}, "atoms_within_3.5_Å_xyz": "Ga 0.61 2.03 0.37; O -0.51 1.85 -1.10; Zn -1.71 0.40 -1.72; O 0.13 1.50 2.15; O 1.95 -1.13 1.59; O 2.38 1.38 0.45; O -2.63 -0.88 -0.60; Ga 0.64 -2.35 1.54; O -0.81 -1.47 2.35; Ga -1.12 0.29 2.81; O -0.81 -2.21 -2.18; Ga 3.17 -0.34 0.47; O -0.15 -3.22 0.19", "formation_energy_eV": {"r²SCAN": 4.09, "HSE06": 4.25, "DD-PBE0": 5.21, "HISS": 5.09, "HSE06, relaxed": 4.3}, "of_which_the_images'_correction_in_r²SCAN_eV": 0.24, "a_lower_form_one_hop_away": {"hop": "the vacancy moves", "barrier_in_r²SCAN_eV": 0.25, "formation_energy_eV": {"r²SCAN": 3.55, "HSE06": 3.73, "DD-PBE0": 4.71, "HISS": 4.61, "HSE06, relaxed": 3.78}}}, {"charge": "+1", "starting_structures": "4, of which 1 gave electrons to the conduction band", "trapped_electrons": {"of_the_highest_filled_level": "Ga with 4 O has 30% (and gains 0.48 e), Zn with 3 O has 15% (and gains 0.18 e)", "closest_of_those_metals": "Ga–Zn at 2.84 Å, against 3.29 in the perfect film"}, "film's_change": {"furthest_move": "Ga by 1.06 Å", "move_over_0.5_Å": "1 Ga and 1 O", "bonds_broken": "2 Ga–O", "bonds_made": "1 Ga–O"}, "trapped_electrons'_Kohn–Sham_level_eV": {"r²SCAN": -0.91, "HSE06": -1.53, "DD-PBE0": -2.55, "HISS": -2.13, "HSE06, relaxed": -1.54}, "formation_energy_eV": {"r²SCAN": 4.65, "HSE06": 4.77, "DD-PBE0": 5.36, "HISS": 5.67, "HSE06, relaxed": 4.79}, "of_which_the_images'_correction_in_r²SCAN_eV": 0.1}, {"charge": "0", "starting_structures": "31, of which 4 gave electrons to the conduction band", "trapped_electrons": {"in_a_bond_whose_level_is_mixed_with_r²SCAN's_highest_valence_state,_or_lies_under_it": "Ga with 3 O (and gains 0.72 e), Zn with 2 O (and gains 0.50 e)", "closest_of_those_metals": "Ga–Zn at 2.47 Å, against 3.29 in the perfect film"}, "film's_change": {"furthest_move": "Ga by 1.05 Å", "move_over_0.5_Å": "1 Ga and 1 Zn", "bonds_broken": "1 Zn–O", "bonds_made": "1 Ga–O"}, "atoms_within_3.5_Å_xyz": "Zn -0.85 -0.30 -0.87; Ga 0.49 1.29 0.46; O 0.23 1.36 2.37; O 2.43 1.27 0.49; O 2.02 -1.14 1.66; O -2.66 -1.00 -0.51; Ga 0.66 -2.31 1.67; O -0.87 -1.47 2.42; O -0.76 -1.97 -2.09; O -0.06 -3.13 0.23; Ga -1.15 0.30 2.95; O 0.02 3.16 0.34; O -0.90 2.02 -2.35; Ga 3.25 -0.42 0.50", "trapped_electrons'_Kohn–Sham_level_eV": {"HSE06": -2.41, "DD-PBE0": -3.45, "HISS": -3.09, "HSE06, relaxed": -2.49}, "formation_energy_eV": {"r²SCAN": 3.83, "HSE06": 3.67, "DD-PBE0": 3.75, "HISS": 4.07, "HSE06, relaxed": 3.66}, "a_lower_form_one_hop_away": {"hop": "the vacancy moves", "barrier_in_r²SCAN_eV": 2.2, "formation_energy_eV": {"r²SCAN": 3.77, "HSE06": 3.52, "DD-PBE0": 3.61, "HISS": 3.96, "HSE06, relaxed": 3.51}}}], "level_(+2/0)_from_the_conduction_edge_eV": {"r²SCAN": -0.13, "HSE06": -0.29, "DD-PBE0": -0.73, "HISS": -0.51, "HSE06, relaxed": -0.32}, "that_level_with_the_lower_forms_one_hop_away_eV": {"r²SCAN": 0.11, "HSE06": -0.11, "DD-PBE0": -0.55, "HISS": -0.33, "HSE06, relaxed": -0.13}, "stable_charge_at_the_conduction_edge,_before_any_hop": {"r²SCAN": "0", "HSE06": "0", "DD-PBE0": "0", "HISS": "0", "HSE06, relaxed": "0"}, "those_methods_agree_on_it": true, "levels_with_every_charge_at_the_chosen_site_eV": {"(+2/+1)": {"r²SCAN": 0.56, "HSE06": 0.52, "DD-PBE0": 0.15, "HISS": 0.58, "HSE06, relaxed": 0.49}, "(+1/0)": {"r²SCAN": -0.82, "HSE06": -1.1, "DD-PBE0": -1.61, "HISS": -1.6, "HSE06, relaxed": -1.13}}, "correlation_energy_U_there,_the_second_electron's_level_less_the_first's_eV": {"r²SCAN": -1.37, "HSE06": -1.62, "DD-PBE0": -1.76, "HISS": -2.18, "HSE06, relaxed": -1.62}, "notes": ["At charge +2, the film doesn't go back once the defect is undone, but in r²SCAN stays 0.62 eV over where it began.", "In r²SCAN, the other charge is the stable one after that hop."], "note_on_the_runs": "A run of rough relaxations has up to four, with the time of all and the steps of the longest.", "run_times": ["rough r²SCAN relaxations of a search, in our DFT code, 34 runs (173 to 174 atoms): 103 to 3,618 s each on 4 vCPUs (AMD EPYC, Intel Xeon).", "relaxations with a learned potential, and not DFT, 2 runs (173 atoms): 4 to 5 s each on one shared H100.", "r²SCAN relaxation and single point, in our DFT code, 4 runs (173 to 174 atoms): 137 to 493 s each on 8 vCPUs (AMD EPYC, AMD EPYC 9755, Intel Xeon).", "single points in HSE06, DD-PBE0, HISS, with the search for lower states, in our DFT code, 2 runs (173 atoms): 42 to 118 s each on one H100.", "HSE06 relaxation and single point, in our DFT code, 3 runs (173 atoms): 21 to 47 s each on one H100.", "single points in HSE06, DD-PBE0, HISS, with the search for lower states, in our DFT code (173 atoms): 1,172 s on 16 vCPUs (Intel Xeon 6975P-C).", "the molecule O₂ in each method, in our DFT code (2 atoms): 68 s on one H200.", "r²SCAN force constants by finite differences, in our DFT code (174 atoms): 459 s on 8 vCPUs (Intel Xeon).", "rough r²SCAN relaxations of a search, in our DFT code (174 atoms): 8 s on one H200.", "r²SCAN relaxation and single point, in our DFT code (174 atoms): 13 s on one H200.", "single points in HSE06, DD-PBE0, HISS, with the search for lower states, in our DFT code (174 atoms): 36 s on one H200.", "HSE06 relaxation and single point, in our DFT code (174 atoms): 19 s on one H200.", "single points in r²SCAN, HSE06, DD-PBE0, HISS, with the search for lower states, in our DFT code (174 atoms): 114 s on one H200.", "single points in HSE06, with the search for lower states, in our DFT code (174 atoms): 37 s on one H200."]}